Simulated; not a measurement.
{"formula": "CoPt2Al4", "space_group": "R-3m", "property": "Bader charges", "method": {"name": "r²SCAN, with Bader's analysis of the density", "program": "our DFT code", "known_error": "In our tests on over 100 crystals, our DFT code's and VASP's mean charges of an element differed by 0.01 e in the median, and by about 0.3 e at most, in perchlorates, where our DFT code's match a calculation with all the electrons."}, "notes": ["A Bader charge is not an oxidation state: in a salt it's usually smaller, and in an alloy it also counts how the atoms share the space.", "Our own script averages the atoms' charges, and gives any maximum of the density on a bond between two like atoms of a non-metal or metalloid to those atoms.", "Electrons between the atoms, as in an electride, count as an atom's unless the density has a maximum there.", "The values leave out spin–orbit coupling.", "The remaining notes are on the crystal's structure and ground state.", "r²SCAN puts the magnetic metals Cr, Fe and Co too low in energy beside many of their compounds, so one that has been made can seem unstable, most of all where that element is among its competing phases.", "A non-collinear magnetic order, of which none was calculated, may be lower."], "caution": "The crystal's structure or ground state is in some doubt; see the notes after the results.", "values": {"mean_charges_e": {"Co": -0.72, "Pt": -3.77, "Al": 2.06}, "mean_basin_volumes_Å3": {"Co": 14.4, "Pt": 32.6, "Al": 5.7}}, "structure": {"cell": {"a": 4.179, "c": 20.332}, "sites": [["Co", "3a", 0, 0, 0], ["Pt", "6c", 0, 0, 0.2519], ["Al", "6c", 0, 0, 0.1273], ["Al", "6c", 0, 0, 0.3778]], "relaxed_in": "r²SCAN", "starting_structure": "a calculated one from the Alexandria database"}, "ground_state": {"method": "r²SCAN", "program": "our DFT code", "energy_above_hull_meV_per_atom": 1, "magnetic_order": "antiferromagnetic"}, "notes_on_the_results": {"notes": ["The remaining notes are on the crystal's structure and ground state.", "Only some starts reach its moments, and DFT often gives such a metal moments that the real one lacks, so this one's may not be real."]}, "run_times": {"this_property": ["Our DFT code, r²SCAN single point with Bader charges, 2 runs (14 atoms, 432 k-points, spin-polarised): 54 s to 1.8 min each on 16 vCPUs (AMD EPYC)."]}}